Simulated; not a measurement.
{"formula": "Li2CaPuCl8", "space_group": "P-1", "property": "band gap", "method": {"name": "HSE06, without phonons or spin–orbit coupling", "program": "dft", "known_error": "We have no test on such magnets, and in our tests on four magnetic dioxides of actinides HSE06 missed the measured gap by 0.3 eV on average."}, "notes": ["Spin–orbit coupling, which is left out, splits a partly filled f shell, and may change this gap markedly.", "Coordinates of k are in the reciprocal axes of the conventional cell.", "The remaining notes are on the crystal's structure and ground state.", "A partly filled 5f shell has several states in r²SCAN, and a calculation can end in one that is up to 0.1 eV per atom above the lowest, with another gap and another ranking of the magnetic orders.", "r²SCAN puts the filled 5f levels of plutonium too high and the empty ones too low, so the real gap may be much wider than r²SCAN's, as it was by 1.5 to 2 eV in our tests of three dioxides.", "r²SCAN+rVV10 can choose the wrong magnetic order, or give one to a crystal that really has none."], "caution": "The crystal's structure or ground state is in some doubt; see the notes after the results.", "structure": {"cell": {"a": 6.322, "b": 6.421, "c": 8.205, "alpha": 73.44, "beta": 89.08, "gamma": 78.35}, "sites": [["Li", "2i", 0.4528, 0.3583, 0.1734], ["Ca", "1a", 0, 0, 0], ["Pu", "1b", 0, 0, 0.5], ["Cl", "2i", 0.1212, 0.2261, 0.6848], ["Cl", "2i", 0.1003, 0.2541, 0.202], ["Cl", "2i", 0.3779, 0.7489, 0.5523], ["Cl", "2i", 0.3942, 0.7416, 0.0598]], "relaxed_in": "r²SCAN+rVV10", "starting_structure": "a calculated one from the Alexandria database"}, "values": {"band_gap_eV": 2.61, "gap_type": "direct", "valence_top_at": "zone-boundary point k = (0, 0, 0.5)", "conduction_bottom_at": "zone-boundary point k = (0, 0, 0.5)", "least_direct_gap_eV": 2.61, "band_gap_with_spin_orbit_eV": null}, "ground_state": {"method": "r²SCAN+rVV10", "program": "dft", "energy_above_hull_meV_per_atom": 47, "band_gap_eV": 1.16, "band_gap_with_spin_orbit_eV": 1.17, "magnetic_order": "ferromagnetic", "kind_of_order_is_decided_in_this_method": false}, "notes_on_the_results": {"notes": ["Both edges belong to the majority spin.", "The valence bands are as high at Γ, to within 0.01 eV.", "HSE06 with spin–orbit coupling isn't set up here for magnets. The change that the coupling makes in r²SCAN+rVV10 would leave a gap of 2.61 eV, but what it does to this partly filled shell there needn't hold in HSE06.", "The remaining notes are on the crystal's structure and ground state.", "The ground state's moments on plutonium are the spins alone, without the orbital moments that spin–orbit coupling brings. The real moments on plutonium, and their order, may be quite different, or they may vanish.", "The magnetic order is undecided, since the lowest states are too close to rank with confidence.", "The gap depends on the order: in r²SCAN+rVV10 and on the same k-points, another state, with opposed spins and no net moment, has a gap that is 0.07 eV wider."]}, "run_times": {"this_property": ["HSE06 single point with band energies, 2 runs (12 atoms, 24 k-points, bands at 4 k-points, spin-polarised): 6.0 to 12 min each on 16 vCPUs (Intel Xeon).", "PBEsol+U single point, 2 runs (12 atoms, 12 k-points, spin-polarised): 24 to 25 s each on 4 vCPUs (Intel Xeon).", "PBEsol+U search for the lowest filling of the orbitals (12 atoms, 12 k-points, spin-polarised, light settings): 50 s on 4 vCPUs (Intel Xeon).", "Together these used 4.9 vCPU-hours."]}}